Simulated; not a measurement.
{"formula": "Pb3P4O13", "space_group": "P-1", "property": "orbital make-up of the electronic states", "method": {"name": "r²SCAN, with Löwdin's projections of the states", "program": "our DFT code", "known_error": "In our tests on 61 crystals, our DFT code and VASP agreed within 0.05 eV on a centre and 1 point on a share nine times in ten, but another choice of orbitals often changes a share by 10 to 60% of itself, and typically moves a centre by 0.1 eV, or by 0.3 for an early metal's d and 0.7 for a metal's p."}, "notes": ["Our DFT code projects the states on free atoms' orbitals, made orthogonal by Löwdin's method, and our own script averages over energy, so counts and shares are approximate.", "A shell's centre is the mean energy of the middle 80% of its filled states, over all its element's atoms, and its marks are the means around their 10% and 90% points. Its count includes its share of the bonds, so a formally empty shell has one too.", "What a shell has below the lowest energy that is counted, as in the 2s bands of N, O and F, is left out, so its count can be short.", "Energies are from the valence-band top, and states are counted down to −12 eV, or −17 for Pb 6s. A shell may have gaps between its marks, so its centre is a mean and needn't be a level. Weight in a distant band can pull a mark far out, and the centre too.", "The shares of the highest filled and the lowest empty state are means over any states that are degenerate with them. Those within 0.3 eV can differ, since a flatter band nearby can outweigh that state.", "The rest of the states lies in shells that aren't named, such as most elements' outer s, or in no orbital, as between the atoms.", "These states are calculated without spin–orbit coupling, which would split Pb 6p.", "The remaining notes are on the crystal's structure and ground state.", "The gap in r²SCAN is typically 20 to 30% too narrow, by our tests.", "With spin–orbit coupling a gap in r²SCAN is usually too narrow, so it needn't be nearer the real one than the gap without."], "caution": "The crystal's structure or ground state is in some doubt; see the notes after the results.", "structure": {"cell": {"a": 7.371, "b": 7.857, "c": 10.224, "alpha": 102.07, "beta": 104.26, "gamma": 94.49}, "sites": [["Pb", "2i", 0.1933, 0.2307, 0.1495], ["Pb", "2i", 0.2542, 0.0218, 0.7707], ["Pb", "2i", 0.2934, 0.7729, 0.384], ["P", "2i", 0.1377, 0.4594, 0.8622], ["P", "2i", 0.1673, 0.1968, 0.4908], ["P", "2i", 0.3142, 0.8055, 0.0326], ["P", "2i", 0.3617, 0.5351, 0.6636], ["O", "2i", 0.0386, 0.1754, 0.582], ["O", "2i", 0.0374, 0.4849, 0.2182], ["O", "2i", 0.0745, 0.1483, 0.3353], ["O", "2i", 0.1165, 0.2832, 0.8952], ["O", "2i", 0.1574, 0.8872, 0.9465], ["O", "2i", 0.2279, 0.5982, 0.0054], ["O", "2i", 0.2353, 0.4083, 0.5239], ["O", "2i", 0.3001, 0.4632, 0.7841], ["O", "2i", 0.321, 0.7167, 0.6583], ["O", "2i", 0.3467, 0.1112, 0.5291], ["O", "2i", 0.3448, 0.8792, 0.1875], ["O", "2i", 0.4349, 0.4938, 0.3155], ["O", "2i", 0.4934, 0.8103, 0.9877]], "relaxed_in": "r²SCAN", "starting_structure": "a measured one from the Crystallography Open Database"}, "values": {"filled_shells": {"Pb 6s": {"electrons_per_atom": 1.9, "centre_eV": -4.8, "lower_mark_eV": -7.5, "upper_mark_eV": -0.5}, "Pb 6p": {"electrons_per_atom": 0.8, "centre_eV": -3.72, "lower_mark_eV": -6.5, "upper_mark_eV": -1.3}, "P 3p": {"electrons_per_atom": 1.1, "centre_eV": -5.76, "lower_mark_eV": -10.0, "upper_mark_eV": -2.5}, "O 2p": {"electrons_per_atom": 5.0, "centre_eV": -3.12, "lower_mark_eV": -7.1, "upper_mark_eV": -0.8}}, "shares_within_0.3_eV_of_the_valence_band_top_percent": {"O 2p": 78, "Pb 6s": 17, "Pb 6p": 2, "P 3p": 1, "the rest": 2}, "shares_within_0.3_eV_of_the_conduction_band_bottom_percent": {"Pb 6p": 75, "O 2p": 7, "P 3p": 1, "Pb 6s": 1, "the rest": 17}, "shares_of_the_highest_filled_state_percent": {"O 2p": 80, "Pb 6s": 16, "Pb 6p": 1, "the rest": 2}, "shares_of_the_lowest_empty_state_percent": {"Pb 6p": 74, "O 2p": 6, "P 3p": 1, "Pb 6s": 1, "the rest": 18}}, "ground_state": {"method": "r²SCAN", "program": "our DFT code", "energy_above_hull_meV_per_atom": 0, "magnetic_order": "none"}, "notes_on_the_results": {"notes": ["The remaining notes are on the crystal's structure and ground state.", "The ground state's band edges weren't searched for again with spin–orbit coupling, so its gap with that may be too wide."]}, "run_times": {"this_property": ["Our DFT code, r²SCAN single point with density of states (40 atoms, 48 k-points, 384-point k-mesh for the density of states): 2.7 min on 16 vCPUs (AMD EPYC)."]}}